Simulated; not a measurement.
{"property": "adsorption energy beyond DFT", "adsorbate": "aniline", "adsorbate_name": "aniline", "adsorbate_formula": "C6H7N", "surface": "bare Mo(110)", "series": ["Adsorption of ammonia and the primary amines, RNH2, on bare Mo(110), changing the group R", "Adsorption of substituted benzenes on bare Mo(110), changing the substituent", "Adsorption of aniline on the close-packed faces of bare metals, changing the metal", "Adsorption of aniline on the metals, nitrides and oxides that meet in selective deposition, changing the surface"], "definition": "The energy of the slab with one adsorbate, less those of the relaxed clean slab and the free adsorbate, so that a negative one means binding. It has no zero-point, thermal or spin–orbit term.", "slab": "The slab was cut from the bulk crystal, with 4 atomic layers. The lowest 2 are held at the bulk's places. Its cell has 64 Mo, and one adsorbate on one side, which is 0.89 per nm².", "structures": "A value beyond DFT is from single points on r²SCAN+rVV10's lattice and structures, and not at its own minimum. The structure with the adsorbate is the lowest found in which it stays whole, from poses that learned potentials proposed. 5 of its C are each bonded to 1 Mo of the surface; its N is bonded to 1 Mo of the surface; 1 of its C is bonded to 2 Mo of the surface.", "methods": {"RPA": "Exact exchange and the RPA's correlation on PBEsol's orbitals, with PAW, cutoffs of 570 eV for the orbitals and 200 eV for the response, and the DFT code's own corrections for that cutoff and for the mesh. It takes the whole slab, without spin, in a cell 22 Å high, with a shifted 2×2 mesh, and the free adsorbate in a box. The slab has Fermi–Dirac smearing of 0.1 eV.", "the functionals": "Plane-wave PAW DFT, with a dipole correction and Gaussian smearing of 0.2 eV, extrapolated to none. r²SCAN+rVV10 relaxed the slabs at a cutoff of 570 eV with a Γ-centred 3×3 mesh. rev-vdW-DF2 and vdW-DF2 each relaxed the lowest structure and its references again, with no search of its own (so a looser form may be lower in it) and with the slab scaled to its own lattice, at 510 eV (570 for vdW-DF2). The free adsorbate is in a box, at Γ with 0.01 eV of smearing, relaxed from a conformer that the learned potential OrbMol chose. The DFT code's cutoffs are the middle of a smooth edge, and its single points have its search for lower electronic states. The slab's runs have no spin."}, "known_errors": {"beyond DFT": "This sort of face and adsorbate is unchecked against measurements. Against 16 measured energies of NH₃ and small organic molecules on Cu, Ag, Au and Pt, RPA erred by 0.12 eV (18%) on average, and missed our marks for changes between like cases; r²SCAN+rVV10 erred by 0.22 eV (31%) in the same cases. In tests of convergence alone, a finer mesh or a higher response cutoff moved the RPA by 0.01 eV (1%) on average.", "the functionals": "Against 16 measured energies of NH₃ and small organic molecules on Cu, Ag, Au and Pt, r²SCAN+rVV10 failed our check. It missed them by 0.22 eV on average (31% of their mean), always binding too strongly, and changes between like cases by 0.22 eV (42%). The other methods' errors in the energies were 11% in rev-vdW-DF2, 34% in vdW-DF2 and 55% in RPBE (4 cases). Against the RPA on its own structures, on Cu, Ru, Mo and TiN, r²SCAN+rVV10 bound molecules more strongly by 0.42 eV on average (44%, in 38 cases), and atoms and radicals by 0.45 eV (12%, in 17). rev-vdW-DF2 did so by 21% and 13%. In 70 random cases, two searches that were at least as thorough as this one differed by over 0.05 eV in five (by up to 1.2 eV, or about 50%), and in a sixth only one of them found a minimum with the molecule whole. So a lower structure is missed in a few per cent or more. In 25 cases, 1.3 to 2 times the area moved the energy by 0.02 eV on average (1%), and 0.19 at most. On ten metallic faces two more held layers moved CO's and O's energies by 0.06 eV on average (2%), and by 0.13 at most."}, "adsorption_energy_eV": {"RPA": -3.03, "r²SCAN+rVV10": -3.47, "rev-vdW-DF2": -3.16, "vdW-DF2": -1.31}, "agreement": "All the methods agree on the sign.", "structure": {"about": "In Å, from the slab's nearest atom, with z along the outward normal.", "cell_ang": [[10.891, 0.0, 0.0], [-3.63, 10.268, 0.0], [0.0, 0.0, 28.0]], "adsorbate": ["N 1.03 -2.05 2.30", "C 1.18 -0.63 2.14", "C 2.51 -0.06 2.25", "C 2.62 1.38 2.24", "C 1.48 2.23 2.23", "C 0.18 1.62 1.95", "C 0.00 0.19 2.19", "H 0.17 -2.30 2.77", "H 1.82 -2.48 2.76", "H 3.27 -0.64 2.76", "H 3.56 1.80 2.60", "H 1.52 3.20 2.70", "H -0.69 2.23 2.23", "H -0.90 -0.19 2.66"], "nearest_atoms_of_the_slab": ["Mo 0.00 0.00 0.00", "Mo 2.79 -0.03 0.06", "Mo 1.84 2.52 0.05", "Mo 0.95 -2.58 0.06", "Mo -0.96 2.58 -0.03", "Mo 4.57 2.54 -0.05", "Mo -2.73 -0.03 -0.05", "Mo 3.68 -2.61 -0.07", "Mo 0.92 5.12 -0.05", "Mo -1.82 -2.60 -0.07", "Mo 5.49 -0.04 -0.06", "Mo -3.61 2.54 -0.04", "Mo -1.80 5.11 -0.05"]}, "run_times": ["the RPA on PBEsol's orbitals, in the DFT code (78 atoms): 208 s on one H100.", "the RPA on PBEsol's orbitals, in the DFT code, 2 runs (14 to 64 atoms): 38 to 167 s each on one H200."]}